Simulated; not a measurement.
{"formula": "GeTe", "space_group": "R3m", "property": "point defect", "of": {"defect": "S on Te's site"}, "method": {"name": "r²SCAN+rVV10 supercell at one k-point, searched from several starting structures in PBEsol, corrected for its size, and set against HSE06's band edges, with the energies of the states that are stable or nearly so from a larger supercell of 100 atoms", "program": "VASP 6.6.1, with our DFT code for the band edges and the permittivity, and pydefect 0.10.1 for the correction", "known_error": "This sort of defect wasn't checked systematically, but donors' levels deeper than 0.1 eV were 0.4 eV from measured ones on average, and anion vacancies' 0.6 eV; formation energies were 0.5 eV off for Schottky and Frenkel pairs, nearly all in halides, and a like calculation of neutral oxygen vacancies was 0.8 eV off; those tests had no larger supercell. This method failed a later check on impurities in Ge, which was that check's only host with a gap under 1 eV. It missed 7 of 21 measured levels, and we allowed at most a fifth. With each missed one put at a band edge, it was off by 24% of the gap on average, and a guess of mid-gap by 23%. That leaves out 9 more, which it hadn't settled or hadn't been run for."}, "notes": ["Charges from +2 to −2 were calculated, in a supercell of 50 atoms whose images lie 10.8 Å apart. There, at one mean-value k-point, away from Γ, VASP relaxed 24 defect structures with PBEsol, and then, with r²SCAN+rVV10, the best at each charge that the defect held. A relaxation stops, often at its first step in the second functional, once it is predicted to gain under 4 meV more in the first or 8 meV in the second, and that gain is counted. One that runs out of steps may have up to 50 meV left. The size correction (after Kumagai and Oba) uses a static permittivity of 39 to 104 by axis.", "The remaining notes are on the crystal's structure and ground state.", "A real form can lie above another if it is made at high pressure or temperature. DFT can also misrank two forms, as r²SCAN puts rutile above anatase, and hcp Co above bcc.", "Without spin–orbit coupling, a narrow gap in r²SCAN+rVV10 of a compound of Sb, Te, Hg or Tl can be too wide as well as too narrow."], "caution": "Some of these results are doubtful; see the notes after them.", "values": {"host_band_gap_eV": 0.73, "stable_charges": [0], "transition_levels": [], "formation_energy_with_fermi_level_at_valence_band_top_eV": {"0": 0.34, "-1": 1.45, "-2": 2.37}, "formation_energy_with_fermi_level_in_mid_gap_eV": 0.34, "growth_for_these_energies": {"favours_the_defect": "most", "chemical_potentials_from_elements_at_0_K_eV": {"S": -0.6, "Te": -0.09}, "in_equilibrium_with": ["elemental Ge", "solid GeS₂ from the Materials Project"]}}, "structure": {"cell": {"a": 4.172, "c": 10.81}, "sites": [["Ge", "3a", 0, 0, 0], ["Te", "3a", 0, 0, 0.4677]], "relaxed_in": "r²SCAN+rVV10", "starting_structure": "a calculated one from the Materials Project"}, "ground_state": {"method": "r²SCAN+rVV10", "program": "our DFT code", "energy_above_hull_meV_per_atom": 24, "magnetic_order": "none"}, "notes_on_the_results": {"notes": ["Aligned by the mean electrostatic potential, HSE06's valence-band top lies 0.09 eV below r²SCAN+rVV10's, and its conduction-band bottom 0.12 eV above r²SCAN+rVV10's, whose gap is 0.52 eV with the supercell's settings. These values leave out spin–orbit coupling, which narrows the ground state's gap by 0.08 eV. Unless it is said below, a deep level stays put while those edges move, so its depth changes by that edge's shift.", "With r²SCAN+rVV10, VASP also relaxed the states that are stable or nearly so in a larger supercell, of 100 atoms whose images lie 14.0 Å apart, and corrected them likewise. That changed their energies by −0.14 eV at 0 and −0.02 eV at −1. The results include those changes, while the structures and any other state's energy are the first cell's. Counting from the valence-band top, the first cell alone gave no level in the gap. A still larger cell might move the formation energy by up to as much again, either way.", "The defect is neutral at every Fermi level, with no level in the gap. No negative state was found to be stable in the gap (though the crossing (0/−1) lies only 0.39 eV inside the conduction band).", "At a charge of 0, it has 3 Ge at 2.48 to 2.52 Å, where Te had 6 Ge at 2.81 to 3.23 Å (of which 3 Ge are now 3.43 to 3.47 Å away), and lies 0.3 Å off the site.", "At a charge of −2 it or the atoms near it can rearrange, but the best such structure that was found misses being stable by 0.59 eV where it comes nearest: it has 5 Ge at 2.46 to 3.25 Å, where Te had 6 Ge at 2.81 to 3.23 Å (of which 1 Ge is now 3.26 Å away), and lies 0.4 Å off the site.", "At a charge of −1, where it isn't stable, the last carriers may be the band's own, which only so small a cell holds near the defect. An electron that might trap itself beside it wasn't sought. Only the nearest neighbours are listed, so longer bonds may be left out.", "The functionals r²SCAN+rVV10, HSE06 and DD-RSH-CAM agree that this defect stays neutral, with no donor or acceptor level. These results aren't independent: each hybrid starts from r²SCAN+rVV10's structures and spins and tries no other charge, and r²SCAN+rVV10 takes HSE06's band edges.", "The remaining notes are on the crystal's structure and ground state.", "The crystal lies 24 meV per atom above another structure of this formula, one from Alexandria in space group R-3m, whose strongest bonds, judged by their lengths, form layers."]}, "run_times": {"this_property": ["Our DFT code, r²SCAN single point, 2 runs (2 atoms): 4 s (9×9×9 k-mesh) and 7 s (196 k-points) on 4 vCPUs (Intel Xeon).", "Our DFT code, r²SCAN single point with band energies, 4 runs (2 atoms): from 4 s (432 k-points, bands at 45 k-points) to 12 s (432 k-points, bands at 249 k-points) on 4 vCPUs, summing to 24 s.", "Our DFT code, HSE06 single point with band energies (2 atoms, 7×7×7 k-mesh, bands at 8 k-points): 24 s on 16 vCPUs (AMD EPYC).", "Our DFT code, r²SCAN DFPT Γ-point phonons, permittivity and Born charges with their ground state (2 atoms, 9×9×9 k-mesh, 18×18×18 k-mesh for the density and further k-points of its own for the field's response): 2.0 min on 4 vCPUs (AMD EPYC).", "pydefect, finite-size charge corrections, 24 runs: 2 to 3 s each on 4 vCPUs (AMD EPYC), summing to 58 s.", "Its runs, timed or not, include those on the perfect crystal, and any on an element, but not those behind its hull of competing phases."]}}